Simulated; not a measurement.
{"formula": "Tl2Cu2MnTe4", "space_group": "C2/m", "property": "band gap", "method": {"name": "HSE06, without phonons or spin–orbit coupling", "program": "dft", "known_error": "In our tests HSE06 left no gap in two magnets that are measured to have one of about 1 eV or more."}, "notes": ["The calculation keeps the crystal's symmetry, so it could miss a gap that needs orbitals or charges to order, or atoms to pair.", "The remaining notes are on the crystal's structure and ground state.", "r²SCAN+rVV10 can give a metal moments that are too large, or that the real one lacks, and can choose the wrong order."], "structure": {"cell": {"a": 15.754, "b": 4.018, "c": 8.037, "beta": 112.16}, "sites": [["Tl", "4i", 0.1275, 0, 0.5589], ["Cu", "4i", 0.3024, 0, 0.0082], ["Mn", "2a", 0, 0, 0], ["Te", "4i", 0.1981, 0, 0.1958], ["Te", "4i", 0.4786, 0, 0.2184]], "relaxed_in": "r²SCAN+rVV10", "starting_structure": "a calculated one from the Alexandria database"}, "values": {"band_gap_eV": 0.0}, "ground_state": {"method": "r²SCAN+rVV10", "program": "dft", "energy_above_hull_meV_per_atom": 10, "band_gap_eV": 0.0, "band_gap_with_spin_orbit_eV": 0.0, "magnetic_order": "ferromagnetic"}, "notes_on_the_results": {"notes": ["Neither spin has a gap at the Fermi level in HSE06."]}, "run_times": {"this_property": ["HSE06 single point with band energies, 2 runs (9 atoms, 80 k-points, bands at 9 k-points, spin-polarised): 66 to 81 s each on 16 vCPUs.", "PBEsol+U single point, 2 runs (9 atoms, 15 k-points, spin-polarised): 6 to 9 s each on 4 vCPUs (Intel Xeon).", "PBEsol+U search for the lowest filling of the orbitals (9 atoms, 15 k-points, spin-polarised, light settings): 9 s on 4 vCPUs (Intel Xeon).", "Together these used 41 vCPU-minutes."]}}